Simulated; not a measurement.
{"subject": "Diffusion of one F adatom on monolayer 1T-SnS₂", "series": ["Adatoms on monolayer 1T-SnS₂, in which the adatom changes", "F adatoms on free-standing monolayers, in which the monolayer changes"], "substrate": "The cell has Sn₁₆S₃₂ and one adatom, in 14.62 × 14.62 Å at 60°, and is 18.4 Å high. The sheet is free-standing, with no atom held, and its unstrained r²SCAN+rVV10 lattice constant is 3.655 Å. The clean slab was relaxed in each semilocal method, also from one random shake, which found nothing lower by over 0.02 eV.", "method": {"r²SCAN+rVV10": "Plane-wave PAW in the DFT code, with a cutoff of 570 eV (the middle of a smooth one), 2 × 2 k-points centred on Γ, Gaussian smearing of 0.01 eV extrapolated to zero, and a dipole correction. Spin is collinear, with a free moment. Each site and saddle is converged to 0.03 eV/Å on DFT's own forces, and each saddle's DFT curvature along its path is negative or nearly zero, unless a doubt says otherwise. Forces had an SCF tolerance of 1e-6 eV an atom, which is looser than the default. Each energy had the default, and the program's search for lower electronic states.", "rev-vdW-DF2": "Converged in the same way at its own lattice constant (+0.8%), with a cutoff of 510 eV. r²SCAN+rVV10's points didn't give its barriers, so it had a search of its own, from those paths.", "PBEsol": "Converged in the same way at its own lattice constant (-0.3%), with a cutoff of 510 eV. r²SCAN+rVV10's points didn't give its barriers, so it had a search of its own, from those paths.", "HSE06+D3(BJ)": "Single points on r²SCAN+rVV10's structures, at 510 eV, with the search for lower electronic states. D3 has its published weights, under which its coefficients can jump along a path, so the barriers are HSE06's without it. Only each route's highest saddle was repeated.", "search": "The learned potential PET-MAD-S v1.6.0, corrected to this case's 69 r²SCAN+rVV10 points, proposed the structures. From 8 unlike places it found 1 site and traced 2 paths between sites. Exchange with the surface's atoms isn't covered. Every energy here is DFT's, but which sites a saddle joins, and the stability of each point in other directions, rest on that corrected potential.", "left_out": "The energies have no zero-point or thermal part, and no spin–orbit coupling. The cell is neutral, and the surface has no defects but those named."}, "known_errors": ["Against 87 measured barriers on flat faces, mostly of metals, r²SCAN+rVV10's median error is 26% (0.08 eV), more often too high than too low, which misses our mark of 20%. Between cases that share an adatom or a substrate and differ by over 0.1 eV, it has the right order in 169 of 186 pairs, with a mean error of 47% of the mean difference. The measurements have errors too, and those of different laboratories sometimes differ severalfold. Only 9 of them aren't on metals (Ge(001), Si(001), TiO2(110), graphene), and there the median error is 31% (0.09 eV), or 26% in PBEsol.", "Against 26 measured adsorption energies of metal atoms, nearly all on metals, r²SCAN+rVV10's median error is 26% (0.53 eV; always guessing the measured median gives 15%), and it binds too strongly in 21. That misses our mark of 10%.", "A harder search from other starts, begun on another potential, was made for 10 random cases of this sort. It changed 1 of 8 barriers by over 0.03 eV (+0.03 eV), and 1 more had a value in only one of the searches. Rearranged structures are only met by chance, and it met one over 0.1 eV below the usual search's lowest in none of those cases. In one its lowest site was 0.4 eV (15%) higher.", "In 5 random cases on sheets, a wider cell changed barriers by a mean of 0.01 eV (2% of their mean size) and at most 0.02 eV, and adsorption energies by a mean of 0.03 eV (1% of their mean size) and at most 0.08 eV. In 1 case the larger cell gave no barrier."], "meanings": "An adsorption energy is from the clean slab and the free atom, and is negative where the atom binds. A barrier for hopping is the highest saddle on the lowest route that was found from the adatom's lowest site to a copy of it, less that site's energy. A structure counts as rearranged, and not as a site, if an atom of the slab has left its place, or if the adatom lies over 2 Å below where it would touch the slab from above (by covalent radii).", "doubts": ["Some of these results are doubtful; see the notes after them."], "energies_eV": {"barrier for hopping, in the easiest direction": {"r²SCAN+rVV10": 0.487, "rev-vdW-DF2": 0.407, "PBEsol": 0.433}, "adsorption energy": {"r²SCAN+rVV10": -1.441, "rev-vdW-DF2": -1.88, "PBEsol": -2.042}}, "agreement_between_methods": ["The barrier for hopping spans 0.080 eV among these 3 methods, or 18% of their mean size.", "The adsorption energy spans 0.601 eV among these 3 methods, or 34% of their mean size.", "They agree on the sign of each energy that more than one of them gives."], "rates_per_second": {"about": "At 25, 100, 250 and 400 °C, for crossing one copy of that saddle from the site that its barrier counts from, by transition-state theory with no tunnelling or recrossing. The prefactors haven't been checked against measurements, and an error of 0.1 eV in a barrier changes a rate 49-fold at 25 °C and 5.6-fold at 400 °C.", "hopping, in the easiest direction": {"prefactor": "6.2e12, 7.8e12, 1.1e13, 1.4e13 (assumed to be kT/h, so these rates may be tenfold off or more)", "r²SCAN+rVV10": "3.6e4, 2.1e6, 2.2e8, 3.2e9", "rev-vdW-DF2": "8.2e5, 2.5e7, 1.3e9, 1.3e10", "PBEsol": "3.0e5, 1.1e7, 7.3e8, 8.0e9", "fastest_over_slowest": "23, 12, 5.9, 4"}}, "routes_in_r²SCAN+rVV10": {"barrier for hopping, in the easiest direction": "Routes of this height span the whole plane. On the corrected potential one of them has 2 moves, of 2.3 and 1.4 Å, and advances by (-1.8, 3.2) Å."}, "sites_and_saddles_in_r²SCAN+rVV10": {"lowest site": {"place": "0.9 Å from the site above a chalcogen of the lower plane", "nearest_neighbours_A": "1 S at 1.75", "height_over_the_clean_slab's_outermost_atom_A": 1.34, "most_displaced_atom_of_the_slab": "Sn, by 0.09 Å", "adatom's_Bader_charge_e": -0.57, "adatom's_Hirshfeld_moment_muB": 0.18, "cell's_moment_muB": 1.0, "highest_filled_and_lowest_empty_level_at_the_sampled_k_points_from_the_vacuum_eV": {"r²SCAN+rVV10": [-6.22, -5.49]}, "atoms_around_the_adatom_A": "F 0.00 0.00 0.00; S 1.04 -0.60 -1.28; S -0.79 2.58 -1.34; S -2.63 -0.61 -1.34; Sn 1.04 1.54 -2.80; Sn -0.81 -1.68 -2.80; S 2.87 2.57 -1.33; S -0.79 -3.78 -1.33; Sn -2.62 1.51 -2.81"}, "saddle of the hop": {"energy_over_the_lowest_site_eV": 0.487, "place": "0.5 Å from the site above a chalcogen of the lower plane", "nearest_neighbours_A": "2 S at 2.25, 1 S at 2.91, 1 Sn at 3.01", "height_over_the_clean_slab's_outermost_atom_A": 1.12, "most_displaced_atom_of_the_slab": "Sn, by 0.05 Å", "adatom's_Bader_charge_e": -0.51, "adatom's_Hirshfeld_moment_muB": 0.36, "cell's_moment_muB": 1.0, "highest_filled_and_lowest_empty_level_at_the_sampled_k_points_from_the_vacuum_eV": {"r²SCAN+rVV10": [-7.0, -6.36]}, "adatom's_rough_share_of_the_motion_along_the_path": 0.59, "atoms_around_the_adatom_A": "F 0.00 0.00 0.00; S -1.87 -0.53 -1.12; S 1.87 -0.53 -1.12; S 0.00 2.69 -1.11; Sn 0.00 -1.58 -2.56; Sn 1.83 1.61 -2.56; Sn -1.83 1.61 -2.56; S 0.00 -3.69 -1.11; S 0.00 0.55 -4.02"}}, "in_the_other_searches": {"rev-vdW-DF2": {"lowest site": {"place": "0.9 Å from the site above a chalcogen of the lower plane", "nearest_neighbours_A": "1 S at 1.75", "size_of_the_adatom's_moment_muB": 0.13}, "saddle of the easiest hop": {"place": "0.5 Å from the site above a chalcogen of the lower plane", "nearest_neighbours_A": "2 S at 2.24, 1 S at 2.85, 1 Sn at 3.04", "size_of_the_adatom's_moment_muB": 0.28}}, "PBEsol": {"lowest site": {"place": "0.9 Å from the site above a chalcogen of the lower plane", "nearest_neighbours_A": "1 S at 1.73", "size_of_the_adatom's_moment_muB": 0.14}, "saddle of the easiest hop": {"place": "0.5 Å from the site above a chalcogen of the lower plane", "nearest_neighbours_A": "2 S at 2.19, 1 S at 2.84, 1 Sn at 3.01", "size_of_the_adatom's_moment_muB": 0.27}}}, "clean_surface": {"band_edges_on_a_Γ_centred_3x3_mesh_from_the_vacuum_eV": {"r²SCAN+rVV10": [-7.12, -5.16], "HSE06+D3(BJ)": [-7.41, -4.94]}, "the_same_at_the_k_points_of_the_adatom's_runs,_which_can_miss_the_edges": {"r²SCAN+rVV10": [-7.12, -5.16], "HSE06+D3(BJ)": [-7.41, -4.94]}}, "free_atom": {"moment_muB": {"r²SCAN+rVV10": 1.0, "rev-vdW-DF2": 1.0, "PBEsol": 1.0, "HSE06+D3(BJ)": 1.0}}, "notes_on_the_results": {"doubts": ["For the lowest site, the program warned in rev-vdW-DF2 that it couldn't confirm the electronic state as the lowest."]}, "run_times": ["r²SCAN+rVV10 scan of a sheet's lattice constant in the DFT code (3 atoms): 14 s on 8 vCPUs (AMD EPYC).", "r²SCAN+rVV10 relaxation of a clean slab (48 atoms): 58 s on 16 vCPUs (AMD EPYC).", "search for sites and paths on the learned potential PET-MAD-S v1.6.0, 3 runs (49 atoms): 60 to 122 s each on 8 vCPUs (AMD EPYC).", "r²SCAN+rVV10 single points that steer the search in the DFT code, 8 runs (49 atoms): 38 to 306 s each on 16 vCPUs (AMD EPYC, Intel Xeon, Intel Xeon 6975P-C).", "search for sites and paths on the learned potential PET-MAD-S v1.6.0, corrected to the DFT points so far, 11 runs (49 atoms): 91 to 544 s each on 8 vCPUs (AMD EPYC, Intel Xeon).", "r²SCAN+rVV10 points that settle a minimum, and its search for lower states, in the DFT code, 3 runs (49 atoms): 385 to 1,610 s each on 16 vCPUs (AMD EPYC, Intel Xeon).", "r²SCAN+rVV10 points that settle a saddle, and its search for lower states, in the DFT code, 4 runs (49 atoms): 342 to 3,448 s each on 16 vCPUs (AMD EPYC, Intel Xeon).", "r²SCAN+rVV10 single point of a clean slab, with the search for lower states, in the DFT code (48 atoms): 65 s on 16 vCPUs (AMD EPYC).", "r²SCAN+rVV10 states of a free atom in the DFT code (1 atoms): 36 s on 8 vCPUs (AMD EPYC).", "r²SCAN+rVV10 single point of a clean slab, for its band edges, in the DFT code (48 atoms): 8 s on one H200.", "rev-vdW-DF2 scan of a sheet's lattice constant in the DFT code (3 atoms): 21 s on 8 vCPUs (AMD EPYC).", "rev-vdW-DF2 relaxation of a clean slab, 2 runs (48 atoms): 14 to 67 s each on 16 vCPUs (AMD EPYC).", "rev-vdW-DF2 single point of a clean slab, with the search for lower states, in the DFT code (48 atoms): 74 s on 16 vCPUs (Intel Xeon).", "rev-vdW-DF2 states of a free atom in the DFT code (1 atoms): 24 s on 8 vCPUs (AMD EPYC).", "rev-vdW-DF2 single points that steer the search in the DFT code, 5 runs (49 atoms): 40 to 91 s each on 16 vCPUs (AMD EPYC 9755, Intel Xeon 6975P-C).", "rev-vdW-DF2 points that settle a minimum, and its search for lower states, in the DFT code, 3 runs (49 atoms): 143 to 1,558 s each on 16 vCPUs (AMD EPYC, Intel Xeon).", "rev-vdW-DF2 points that settle a saddle, and its search for lower states, in the DFT code (49 atoms): 492 s on 16 vCPUs (AMD EPYC).", "PBEsol scan of a sheet's lattice constant in the DFT code (3 atoms): 15 s on 8 vCPUs (AMD EPYC).", "PBEsol relaxation of a clean slab, 2 runs (48 atoms): 8 to 37 s each on 16 vCPUs (AMD EPYC).", "PBEsol single point of a clean slab, with the search for lower states, in the DFT code (48 atoms): 156 s on 16 vCPUs (Intel Xeon).", "PBEsol states of a free atom in the DFT code (1 atoms): 11 s on 8 vCPUs (AMD EPYC).", "PBEsol single points that steer the search in the DFT code, 6 runs (49 atoms): 32 to 97 s each on 16 vCPUs (AMD EPYC 9755, Intel Xeon, Intel Xeon 6975P-C).", "PBEsol points that settle a minimum, and its search for lower states, in the DFT code, 3 runs (49 atoms): 143 to 288 s each on 16 vCPUs (AMD EPYC).", "PBEsol points that settle a saddle, and its search for lower states, in the DFT code (49 atoms): 517 s on 16 vCPUs (Intel Xeon).", "HSE06+D3(BJ) single point of a clean slab, with the search for lower states, in the DFT code (48 atoms): 39 s on one H100.", "HSE06+D3(BJ) states of a free atom in the DFT code (1 atoms): 23 s on 8 vCPUs (AMD EPYC).", "HSE06+D3(BJ) single point of a clean slab, for its band edges, in the DFT code (48 atoms): 8 s on one H200."]}